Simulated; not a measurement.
{"formula": "K2PdSe10", "space_group": "Pbam", "property": "relaxed structure and ground state", "method": {"name": "optB88-vdW", "program": "VASP 6.6.1", "in_general": "The crystal is relaxed with density functional theory in VASP, a plane-wave PAW code, using optB88-vdW, a nonlocal van der Waals functional, with spin. DFT starts from a learned potential's guess (PET-MAD or PET-OMat) where that lies near the starting structure, and from the starting structure too where the guess goes far. A few collinear magnetic orders are tried wherever a moment survives, and the relaxation keeps the starting symmetry unless such an order lowers it. All this is at 0 K, for perfectly ordered crystals, without zero-point energy, spin–orbit coupling or a Hubbard U. VASP gives the energies, forces and stresses, and our own optimiser moves the atoms and the cell, with the stress corrected for the finite cutoff."}, "structure": {"cell": {"a": 8.328, "b": 16.475, "c": 11.089}, "sites": [["K", "4g", 0.2219, 0.1226, 0], ["K", "4h", 0.2407, 0.3876, 0.5], ["Pd", "4e", 0, 0, 0.2517], ["Se", "4g", 0.1429, 0.4107, 0], ["Se", "4h", 0.1714, 0.1784, 0.5], ["Se", "8i", 0.0314, 0.8516, 0.2341], ["Se", "8i", 0.1509, 0.6533, 0.3313], ["Se", "8i", 0.1982, 0.3216, 0.1673], ["Se", "8i", 0.205, 0.5154, 0.2681]], "relaxed_in": "optB88-vdW", "starting_structure": "a measured one from the Crystallography Open Database", "before_relaxation": {"space_group": "Pbam", "cell": {"a": 8.293, "b": 16.432, "c": 10.987}, "sites": [["K", "4g", 0.2224, 0.1256, 0], ["K", "4h", 0.2329, 0.3881, 0.5], ["Pd", "4e", 0, 0, 0.2515], ["Se", "4g", 0.1464, 0.4106, 0], ["Se", "4h", 0.1729, 0.1763, 0.5], ["Se", "8i", 0.0353, 0.8535, 0.2322], ["Se", "8i", 0.1555, 0.6524, 0.3329], ["Se", "8i", 0.1992, 0.3249, 0.1666], ["Se", "8i", 0.2083, 0.5175, 0.2692]]}}, "values": {"volume_Å3_per_atom": 29.26, "density_g_per_cm3": 4.25, "formation_energy_eV_per_atom": -0.395, "band_gap_eV": 0.61, "least_direct_gap_eV": 0.61, "magnetic_order": "none"}, "measured": ["The calculation began from the structure of COD 8107492 (Kim, Zeitschrift für Kristallographie - New Crystal Structures, 2023, doi:10.1515/ncrs-2023-0081)."], "notes_on_the_results": {"notes": ["Relaxed K₂PdSe₁₀: space group Pbam, 52 atoms in the primitive cell, 29.26 Å³ per atom, 4.25 g/cm³", "Neighbours: K1 and K2 have 10 Se at 3.34 to 3.86 Å [2 more Se at 4.38 to 4.47 Å]. Pd has 4 Se (2 at 2.47 and 2 at 2.48 Å) [PdSe₄ square]. Se1, Se2, Se4 and Se5 have 2 Se at 2.41 to 2.42 Å (101 to 107° apart) and 2 K at 3.50 to 3.86 Å. Se3 and Se6 have 1 Se at 2.42 Å, 1 Pd at 2.47 to 2.48 Å (Se–Se–Pd 108 to 109°) and 2 K at 3.34 to 3.56 Å. The shortest K–Pd distance is 3.91 Å.", "DFT ends in this structure both from the starting structure and from a learned potential's guess.", "Formation energy: −0.395 eV per atom, from bcc K (space group Im-3m), fcc Pd (space group Fm-3m, ferromagnetic in optB88-vdW, unlike the real metal) and trigonal Se (space group P3_121).", "Magnetism: no moments survive from a start with parallel spins.", "Band gap (optB88-vdW): 0.61 eV, direct, at Γ."]}, "run_times": {"this_calculation": ["The learned potential PET-MAD, first guess at the structure, which DFT may not use (52 atoms): 24 s on 4 vCPUs (AMD EPYC).", "VASP, optB88-vdW single point, 5 runs (52 atoms): from 6.6 min to 25 min (both of those: 4 k-points, spin-polarised, light settings) on 32 vCPUs, summing to 82 min.", "The learned potential PET-OMat, finite-difference Hessian to precondition DFT's relaxation, 2 runs (52 atoms): 17 to 20 s each on 4 vCPUs (AMD EPYC).", "VASP, optB88-vdW relaxation, 2 runs (52 atoms): 15 min (4 k-points, 4 steps) and 29 min (8 k-points, 6 steps) on 32 vCPUs (AMD EPYC).", "VASP, optB88-vdW single point with band energies (52 atoms, 16 k-points, bands at 40 k-points): 38 min on 32 vCPUs (AMD EPYC).", "Together these used 88 vCPU-hours."]}}